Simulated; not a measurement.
{"formula": "MgNb2Ru3", "space_group": "P4/mmm", "property": "Bader charges", "method": {"name": "r²SCAN, with Bader's analysis of the density", "program": "our DFT code", "known_error": "In our tests on over 100 crystals, our DFT code's and VASP's mean charges of an element differed by 0.01 e in the median, and by about 0.3 e at most, in perchlorates, where our DFT code's match a calculation with all the electrons."}, "notes": ["Sites are numbered by element in the order of the structure's list, and are given only where an element's atoms differ by 0.05 e or more.", "A Bader charge is not an oxidation state: in a salt it's usually smaller, and in an alloy it also counts how the atoms share the space.", "Our own script averages the atoms' charges, and gives any maximum of the density on a bond between two like atoms of a non-metal or metalloid to those atoms.", "Electrons between the atoms, as in an electride, count as an atom's unless the density has a maximum there."], "values": {"mean_charges_e": {"Mg": 1.58, "Nb": 1.25, "Ru": -1.36}, "charges_of_unlike_sites_e": {"Ru1": -1.09, "Ru2": -1.49}, "mean_basin_volumes_Å3": {"Mg": 5.4, "Nb": 12.8, "Ru": 21.0}}, "structure": {"cell": {"a": 3.153, "c": 9.445}, "sites": [["Mg", "1a", 0, 0, 0], ["Nb", "2g", 0, 0, 0.3259], ["Ru", "1d", 0.5, 0.5, 0.5], ["Ru", "2h", 0.5, 0.5, 0.1794]], "relaxed_in": "r²SCAN", "starting_structure": "a calculated one from the Open Quantum Materials Database"}, "ground_state": {"method": "r²SCAN", "program": "our DFT code", "energy_above_hull_meV_per_atom": 0, "magnetic_order": "none"}, "run_times": {"this_property": ["Our DFT code, r²SCAN single point with Bader charges (6 atoms, 968 k-points): 17 s on 4 vCPUs (AMD EPYC)."]}}